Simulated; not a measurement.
{"formula": "BaP3", "space_group": "C2/m", "property": "point defect", "of": {"defect": "N on P's site", "site": ["P", "8j", 0.0839, 0.2669, 0.7095]}, "method": {"name": "HSE06 supercell at one k-point, with the atoms held where r²SCAN+rVV10 left them after a search in PBEsol, and corrected for its size", "program": "VASP 6.6.1, with our DFT code for the band gap and the permittivities, and pydefect 0.10.1 for the correction", "known_error": "This sort of defect wasn't checked systematically, but donors' levels deeper than 0.1 eV were 0.3 eV from measured ones on average, and anion vacancies' 0.5 eV."}, "notes": ["Charges from +2 to −2 were calculated, in a supercell of 48 atoms whose images lie 9.5 Å apart. There, at one mean-value k-point, away from Γ, VASP relaxed 16 defect structures with PBEsol, and then, with r²SCAN+rVV10, the best at each charge that the defect held. A relaxation stops, often at its first step in the second functional, once it is predicted to gain under 4 meV more in the first or 8 meV in the second, and that gain is counted. One that runs out of steps may have up to 50 meV left. The size correction (after Kumagai and Oba) uses a static permittivity of 12.2 to 15.1 by axis. Of two sites it is on the one that is lowest at a charge of 0, by 0.29 eV in PBEsol. Its other charges were started only there, and on another site its levels may differ.", "An electron that might trap itself beside it wasn't sought. Only the nearest neighbours are listed, so longer bonds may be left out."], "caution": "Some of these results are doubtful; see the notes after them.", "structure": {"cell": {"a": 11.673, "b": 7.664, "c": 4.764, "beta": 112.63}, "sites": [["Ba", "4i", 0.1729, 0, 0.3139], ["P", "4i", 0.4079, 0, 0.0194], ["P", "8j", 0.0839, 0.2669, 0.7095]], "relaxed_in": "r²SCAN+rVV10", "starting_structure": "a calculated one from the Materials Project"}, "values": {"host_band_gap_eV": 1.17, "stable_charges": [1, 0], "transition_levels": [{"charges": "+1/0", "above_valence_band_eV": 0.11, "below_conduction_band_eV": 1.05}]}, "ground_state": {"method": "r²SCAN+rVV10", "program": "our DFT code", "energy_above_hull_meV_per_atom": 0, "magnetic_order": "none"}, "notes_on_the_results": {"notes": ["VASP then ran HSE06 on four of the defect's structures and on the perfect cell, with the atoms held. Those are the states that were stable in r²SCAN or might become so, and the hybrid hasn't tested any other charge. The valence-band top is the perfect cell's highest level, moved by r²SCAN's step from its k-point to the true top, and the gap of 1.2 eV is HSE06's by our DFT code.", "As the Fermi level rises through the gap, the defect's charge goes from +1 to 0. (+1/0) lies 0.11 eV above the valence-band top and 1.05 eV below the conduction-band bottom. No negative state was found to be stable in the gap.", "Counting from the valence-band top, the study from r²SCAN+rVV10's energies, in the same gap, has (+1/0) at 0.17 eV.", "At a charge of 0, it has 2 P at 1.68 to 1.73 Å, where P had 2 P at 2.19 Å, and lies 0.3 Å off the site. At a charge of +1, with one unpaired electron and 62% of the atoms' spin on one N and one P, it has 2 P at 1.68 Å, where P had 2 P at 2.19 Å, and lies 0.4 Å off the site.", "The level (+1/0) lies so near the valence-band top that the charge +1 may not be stable.", "The remaining notes are on the crystal's structure and ground state.", "At its size, the gap in r²SCAN+rVV10 is typically 20 to 40% too narrow, by our tests, and can be under half the real one."]}, "run_times": {"this_property": ["Our DFT code, r²SCAN single point, 2 runs (8 atoms): 3 s (45 k-points) and 5 s (192 k-points) on 4 vCPUs (AMD EPYC).", "Our DFT code, r²SCAN single point with band energies (8 atoms, 120 k-points, bands at 188 k-points): 5 s on 16 vCPUs (AMD EPYC).", "Our DFT code, r²SCAN single point with band energies, 4 runs (8 atoms): from 4 s (120 k-points, bands at 17 k-points) to 5 s (96 k-points, bands at 4 k-points) on 4 vCPUs (AMD EPYC), summing to 19 s.", "Our DFT code, HSE06 single point with band energies (8 atoms, 90 k-points, bands at 4 k-points): 1.9 min on 16 vCPUs (Intel Xeon).", "Our DFT code, r²SCAN DFPT Γ-point phonons, permittivity and Born charges with their ground state (8 atoms, 120 k-points, further k-points of its own for the field's response): 40 s on 16 vCPUs (Intel Xeon).", "pydefect, finite-size charge corrections, 28 runs: 2 to 3 s each on 4 vCPUs (AMD EPYC), summing to 70 s.", "Its runs, timed or not, include those on the perfect crystal, and the semilocal search for the defect's structures."]}}